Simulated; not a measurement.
{"formula": "WO3", "space_group": "P-1", "property": "lattice thermal conductivity", "of": {"temperature_K": 300}, "method": {"name": "the phonons' Boltzmann equation with three-phonon, four-phonon and isotope scattering, and wave-like tunnelling between branches, on forces from r²SCAN", "program": "The DFT code, phono3py 4.13 and FourPhonon 1.3, with our own scripts for the force constants", "known_error": "In our test of r²SCAN near 300 K on 44 crystals that are bonded in three dimensions, it lay typically 13% above single crystals' measured values and 50% above polycrystals', and one in ten was off by a factor of 2."}, "notes": ["The conductivity is a mean over directions, for the perfect lattice as it is at 0 K, whether or not that survives to this temperature.", "The force constants were fitted to the forces in 142 randomly displaced supercells, with Born charges found by perturbation theory with r²SCAN.", "The strongest bonds set the cubic forces' share, which says little of a loosely held atom.", "The carriers' medians are weighted by the heat that each mode carries, and that of the free path needn't be the product of the other two. These medians follow whichever modes still carry the heat, so more scattering can raise them.", "Branches are counted from the lowest at each wavevector.", "The phonons' mesh has 175 wavevectors, and a listed mode's share of the heat is that of all its equivalent wavevectors together. The modes nearest Γ also stand for the longer waves that the mesh misses, so their shares, and those of the lowest frequencies, depend on the mesh.", "Tunnelling between branches is in the conductivity, and is left out of the shares of the heat and of the medians.", "The grains' walls are taken to scatter every phonon. The values by axis within one grain have the bulk crystal's tunnelling.", "An element's sites are numbered in the order in which the structure lists them.", "Wavevectors q are in the reciprocal axes of the conventional cell.", "The values leave out spin–orbit coupling.", "The remaining notes are on the crystal's structure and ground state.", "The gap in r²SCAN is typically 20 to 30% too narrow, by our tests."], "structure": {"cell": {"a": 7.361, "b": 7.525, "c": 7.734, "alpha": 89.02, "beta": 89.31, "gamma": 89.33}, "sites": [["W", "2i", 0.2429, 0.022, 0.284], ["W", "2i", 0.2488, 0.5244, 0.2167], ["W", "2i", 0.2514, 0.5292, 0.7192], ["W", "2i", 0.257, 0.0267, 0.7815], ["O", "2i", -0.0001, 0.9667, 0.2828], ["O", "2i", 0.0019, 0.4663, 0.7805], ["O", "2i", 0.2178, 0.5351, 0.4947], ["O", "2i", 0.2154, 0.0342, 1.0052], ["O", "2i", 0.2169, 0.2586, 0.276], ["O", "2i", 0.214, 0.7588, 0.7693], ["O", "2i", 0.2855, 0.7589, 0.2246], ["O", "2i", 0.2835, 0.2585, 0.731], ["O", "2i", 0.2823, 0.488, 0.9947], ["O", "2i", 0.2843, 0.9871, 0.5054], ["O", "2i", 0.4979, 0.4655, 0.282], ["O", "2i", 0.4996, 0.0331, 0.2153]], "relaxed_in": "r²SCAN", "starting_structure": "a measured one from the Crystallography Open Database"}, "values": {"conductivity_W_per_m_K": 6.9, "conductivity_by_axis_W_per_m_K": {"a": 8.7, "b": 6.7, "c": 5.4}, "isotopically_pure_conductivity_W_per_m_K": 6.9, "conductivity_in_100_nm_grains_W_per_m_K": 5.8, "conductivity_by_axis_within_one_100_nm_grain_W_per_m_K": {"a": 7.2, "b": 5.6, "c": 4.5}, "frequency_below_which_heat_is_carried_in_100_nm_grains_cm-1": {"50%": 88, "90%": 342}, "percent_of_heat_by_the_lowest_three_branches_in_100_nm_grains": 36, "lattice_thermal_diffusivity_mm2_per_s": 3.1, "isochoric_heat_capacity_MJ_per_m3_K": 2.25, "heat_carriers": {"median_free_path_nm": 15, "median_speed_km_per_s": 2.8, "median_lifetime_ps": 4.9, "percent_of_heat_capacity_that_carries_half_the_heat": 3.9}, "frequency_below_which_heat_is_carried_cm-1": {"50%": 83, "90%": 298}, "percent_of_heat_by_frequency_cm-1": {"0 to 50": 24, "50 to 100": 40, "100 to 150": 16, "150 to 200": 4, "200 to 250": 2, "250 to 300": 3, "300 to 350": 2, "350 to 400": 3, "over 400": 5}, "percent_of_heat_by_branch": {"1": 17, "2": 16, "3": 11, "4": 5, "5": 5, "6": 5, "7 to 96": 41}, "modes_that_carry_the_most_heat": [{"branch": 2, "at": "q = (1/7, 0, 0)", "equivalent_wavevectors": 2, "frequency_cm-1": 18, "speed_km_per_s": 2.8, "lifetime_ps": 99, "percent_of_heat": 1.9}, {"branch": 1, "at": "q = (0, 0, 1/5)", "equivalent_wavevectors": 2, "frequency_cm-1": 23, "speed_km_per_s": 2.6, "lifetime_ps": 48, "percent_of_heat": 1.2}, {"branch": 2, "at": "q = (0, 0, 1/5)", "equivalent_wavevectors": 2, "frequency_cm-1": 24, "speed_km_per_s": 2.8, "lifetime_ps": 40, "percent_of_heat": 1.2}, {"branch": 1, "at": "q = (0, 1/5, 0)", "equivalent_wavevectors": 2, "frequency_cm-1": 23, "speed_km_per_s": 2.6, "lifetime_ps": 42, "percent_of_heat": 1.1}, {"branch": 2, "at": "q = (0, 1/5, 0)", "equivalent_wavevectors": 2, "frequency_cm-1": 24, "speed_km_per_s": 2.8, "lifetime_ps": 32, "percent_of_heat": 1.0}, {"branch": 1, "at": "q = (1/7, 1/5, 0)", "equivalent_wavevectors": 2, "frequency_cm-1": 30, "speed_km_per_s": 2.7, "lifetime_ps": 43, "percent_of_heat": 1.0}, {"branch": 3, "at": "q = (1/7, 0, 0)", "equivalent_wavevectors": 2, "frequency_cm-1": 32, "speed_km_per_s": 5.1, "lifetime_ps": 14, "percent_of_heat": 0.9}, {"branch": 1, "at": "q = (1/7, 0, 1/5)", "equivalent_wavevectors": 2, "frequency_cm-1": 29, "speed_km_per_s": 2.7, "lifetime_ps": 38, "percent_of_heat": 0.8}], "heat_capacity_weighted_anharmonic_linewidth_percent_of_frequency": 1.8, "cubic_forces_at_classical_thermal_displacements_percent_of_harmonic": 13, "four_phonon_percent_of_heat_carrying_phonons_scattering": 7, "tunnelling_percent_of_conductivity": 12}, "ground_state": {"method": "r²SCAN", "program": "dft", "energy_above_hull_meV_per_atom": 0, "magnetic_order": "none"}, "notes_on_the_results": {"notes": ["The conductivity would be 7% higher without four-phonon scattering, and 2% lower in the relaxation-time approximation.", "Our own correction for the longest sound waves, which phono3py's mesh samples poorly, gives 7% of the conductivity.", "Tunnelling isn't calculated again for the mean values without four-phonon scattering, with one isotope of each element and in grains, but is held at 0.80 W/(m K).", "By the fitted force constants, the lowest optical mode at Γ is 54 cm⁻¹, with 61% of its kinetic energy on W (27% on W4 and 15% on W3) and 39% on O; and the lowest mode of the waves that double the cell, at q = (1/2, 0, 0), is 44 cm⁻¹, with 72% of its kinetic energy on W (24% on W4 and 23% on W3) and 28% on O.", "A separate calculation of its harmonic spectrum, by frozen waves, found no imaginary mode at its own wavevectors."]}, "run_times": {"this_property": ["Drawing of randomly displaced supercells: 6 s on 4 vCPUs (AMD EPYC).", "r²SCAN single point, 146 runs: from 12 s (96 atoms, 4 k-points) to 75 s (160 atoms, 4 k-points) on 16 vCPUs (AMD EPYC), summing to 53 min.", "r²SCAN DFPT permittivity and Born charges with their ground state (32 atoms, 36 k-points, further k-points of its own for the field's response): 7.0 min on 16 vCPUs (Intel Xeon).", "phono3py and FourPhonon, phonon Boltzmann transport with three-phonon scattering and randomly sampled four-phonon processes, after a fit of force constants to given forces (32 atoms, 175 three-phonon q-points): 29 min on 32 vCPUs (Intel Xeon).", "Together these used 31 vCPU-hours."]}}